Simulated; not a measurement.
{"formula": "Ac2WN4", "space_group": "C2/m", "property": "Bader charges", "method": {"name": "r²SCAN, with Bader's analysis of the density", "program": "our DFT code", "known_error": "In our tests on over 100 crystals, our DFT code's and VASP's mean charges of an element differed by 0.01 e in the median, and by about 0.3 e at most, in perchlorates, where our DFT code's match a calculation with all the electrons."}, "notes": ["Sites are numbered by element in the order of the structure's list, and are given only where an element's atoms differ by 0.05 e or more.", "A Bader charge is not an oxidation state: in a salt it's usually smaller, and in an alloy it also counts how the atoms share the space.", "Our own script averages the atoms' charges, and gives any maximum of the density on a bond between two like atoms of a non-metal or metalloid to those atoms.", "The values leave out spin–orbit coupling.", "The remaining notes are on the crystal's structure and ground state.", "The gap in r²SCAN is typically 20 to 30% too narrow, by our tests."], "values": {"mean_charges_e": {"Ac": 2.1, "W": 2.33, "N": -1.63}, "charges_of_unlike_sites_e": {"N1": -1.67, "N2": -1.66, "N3": -1.6}, "mean_basin_volumes_Å3": {"Ac": 22.2, "W": 12.5, "N": 16.2}}, "structure": {"cell": {"a": 12.473, "b": 5.89, "c": 7.482, "beta": 117.83}, "sites": [["Ac", "4i", 0.0289, 0, 0.2534], ["Ac", "4i", 0.338, 0, 0.2345], ["W", "4i", 0.3189, 0, 0.7692], ["N", "4i", 0.1473, 0, 0.6353], ["N", "4i", 0.4064, 0, 0.6213], ["N", "8j", 0.1402, 0.2458, 0.067]], "relaxed_in": "r²SCAN", "starting_structure": "a calculated one from the Alexandria database"}, "ground_state": {"method": "r²SCAN", "program": "our DFT code", "energy_above_hull_meV_per_atom": 22, "magnetic_order": "none"}, "notes_on_the_results": {"notes": ["The remaining notes are on the crystal's structure and ground state.", "The crystal lies 22 meV per atom above another structure of this formula, one built by analogy with a form of Ac₂CrN₄, in space group P2_1/c."]}, "run_times": {"this_property": ["Our DFT code, r²SCAN single point with Bader charges (14 atoms, 180 k-points): 20 s on 16 vCPUs (Intel Xeon)."]}}